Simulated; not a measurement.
{"formula": "Y5Ru4Zn", "space_group": "P4/mmm", "property": "electric field gradients and quadrupole couplings", "method": {"name": "r²SCAN", "program": "dft", "known_error": "In our tests on 74 crystals, 83 quadrupole couplings of various elements lay typically 10% from the measured ones, and within 25% four times in five, though small ones can be far off."}, "notes": ["The gradients are for atoms at rest. Vzz is the tensor's principal value of largest size. A coupling is the size of eQVzz/h, for the isotope's tabulated quadrupole moment Q (Stone, IAEA, INDC(NDS)-0833, 2021). A site's number counts its element's sites in the structure's order."], "caution": "Some of these results are doubtful; see the notes after them.", "values": {"sites": {"Y1": {"Vzz_1e21_V_per_m2": null}, "Y2": {"Vzz_1e21_V_per_m2": -0.22, "asymmetry": 0.0}, "Y3": {"Vzz_1e21_V_per_m2": 1.17, "asymmetry": 0.0}, "Ru1": {"Vzz_1e21_V_per_m2": 0.5, "asymmetry": 0.0, "isotope": "101Ru", "quadrupole_coupling_size_MHz": 5.51, "highest_NQR_line_MHz": 1.65}, "Ru2": {"Vzz_1e21_V_per_m2": 1.6, "asymmetry": 0.0, "isotope": "101Ru", "quadrupole_coupling_size_MHz": 17.8, "highest_NQR_line_MHz": 5.34}, "Zn": {"Vzz_1e21_V_per_m2": -0.7, "asymmetry": 0.0, "Vzz_axis": "along c", "isotope": "67Zn", "quadrupole_coupling_size_MHz": 2.07, "highest_NQR_line_MHz": 0.621}}}, "structure": {"cell": {"a": 3.415, "c": 17.319}, "sites": [["Y", "1a", 0, 0, 0], ["Y", "2g", 0, 0, 0.1943], ["Y", "2g", 0, 0, 0.3879], ["Ru", "2h", 0.5, 0.5, 0.0981], ["Ru", "2h", 0.5, 0.5, 0.2961], ["Zn", "1d", 0.5, 0.5, 0.5]], "relaxed_in": "r²SCAN", "starting_structure": "a calculated one from the Alexandria database"}, "ground_state": {"method": "r²SCAN", "program": "dft", "energy_above_hull_meV_per_atom": 16, "magnetic_order": "none"}, "notes_on_the_results": {"notes": ["In 10²¹ V/m², Vzz comes out as +0.18 (asymmetry 0.00) at Y1. That isn't given as a value, since it changes much with the k-points.", "At Y2, Y3, Ru1 and Ru2, a coarser mesh of k-points may change the gradient by up to a quarter, or by 0.04 × 10²¹ V/m² where it is small."]}, "run_times": {"this_property": ["r²SCAN single point with electric field gradients, 2 runs (10 atoms): 11 s (1,014 k-points) and 15 s (1,944 k-points) on 16 vCPUs (AMD EPYC)."]}}